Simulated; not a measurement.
{"material": "amorphous Fe₆₉P₂₄Co₇", "nominal_atomic_percent": {"Co": 7.0, "Fe": 69.0, "P": 24.0}, "how_its_cells_were_made": "The learned potential PET-OMat-S 1.0 cooled 4 melts of about 100 atoms (starting temperature 1500 to 1700 K) at 16 to 18 K/ps, with its pressure corrected to DFT's, to 45% of their starting temperature, and then to 300 K in a few ps. VASP, in r²SCAN at one k-point, with collinear spin from a ferromagnetic start, then relaxed each glass's atoms and volume at 0 K. So fast a quench leaves more disorder than a real glass has, and the composition may really crystallise or unmix.", "cell": "Number 3 of 4. One cell's values scatter about the glass's.", "atoms_in_the_cell": {"Co": 7, "Fe": 67, "P": 23}, "structure": {"method": "A learned potential's quench, relaxed in r²SCAN by VASP.", "cubic_cell_side_angstrom": 10.438, "positions_angstrom": {"Co": [[1.41, 0.6, 0.7], [5.88, 2.85, 6.68], [10.32, 9.78, 9.85], [10.06, 5.76, 3.61], [3.46, 1.52, 5.29], [3.38, 2.66, 7.38], [6.55, 4.08, 4.7]], "Fe": [[1.15, 1.72, 4.29], [3.15, 2.56, 0.94], [6.94, 4.07, 8.78], [4.78, 8.27, 10.37], [4.37, 6.98, 5.46], [5.33, 1.82, 1.67], [5.91, 3.98, 0.53], [3.0, 3.26, 3.37], [7.6, 1.73, 7.96], [8.71, 9.38, 1.58], [0.73, 3.22, 0.07], [3.02, 10.37, 7.09], [3.86, 0.09, 0.66], [3.76, 8.41, 2.7], [2.37, 1.46, 9.15], [3.0, 4.14, 9.58], [8.99, 10.22, 7.31], [5.37, 0.54, 6.79], [5.06, 1.98, 9.29], [10.24, 1.56, 8.99], [7.56, 5.34, 2.46], [9.82, 5.59, 1.17], [0.22, 7.78, 0.57], [3.28, 5.57, 7.35], [5.95, 5.63, 6.72], [4.4, 9.48, 4.94], [7.23, 0.4, 2.81], [5.19, 4.02, 2.82], [3.46, 5.88, 3.25], [2.24, 8.01, 6.75], [9.78, 5.81, 6.03], [7.46, 2.82, 2.63], [8.61, 9.34, 4.55], [4.48, 8.3, 7.62], [1.16, 5.69, 9.55], [9.83, 3.52, 2.52], [1.57, 4.79, 1.79], [5.4, 6.46, 1.65], [1.02, 1.37, 6.74], [2.03, 9.9, 4.9], [6.38, 10.2, 0.48], [7.39, 6.01, 10.36], [2.84, 6.81, 0.76], [1.29, 7.26, 2.68], [0.01, 3.57, 5.28], [2.39, 9.08, 9.45], [9.35, 4.09, 8.98], [3.06, 0.72, 2.93], [1.79, 5.57, 5.01], [6.55, 9.76, 8.48], [9.38, 1.24, 3.4], [0.27, 7.95, 4.94], [9.48, 1.34, 1.03], [6.69, 8.39, 6.34], [7.25, 1.98, 0.0], [7.71, 1.82, 5.34], [4.98, 5.99, 9.45], [8.13, 6.31, 7.74], [1.14, 3.68, 7.94], [6.43, 8.21, 3.46], [10.4, 7.85, 7.95], [4.27, 4.26, 5.32], [0.42, 9.77, 2.79], [5.45, 1.8, 4.21], [7.7, 6.5, 4.94], [8.05, 4.15, 6.6], [8.22, 8.31, 9.67]], "P": [[1.15, 2.16, 2.16], [8.88, 7.97, 6.36], [6.89, 7.97, 1.1], [4.36, 10.25, 8.95], [2.56, 7.73, 4.5], [5.11, 10.16, 2.6], [0.97, 9.88, 7.93], [6.42, 7.42, 8.48], [5.68, 6.0, 3.94], [9.35, 7.74, 2.99], [9.54, 2.57, 7.08], [6.65, 10.25, 5.04], [9.5, 6.44, 9.47], [3.06, 7.03, 8.98], [8.33, 3.87, 0.66], [1.11, 6.03, 7.27], [3.84, 4.82, 1.18], [2.11, 9.0, 1.26], [10.34, 0.08, 5.13], [4.82, 4.13, 8.14], [2.17, 3.31, 5.65], [8.34, 0.19, 9.65], [8.63, 4.26, 4.32]]}}, "density": {"method": "The volume that VASP's r²SCAN gave after the learned potential's quench.", "known_error": "Against 31 measured amorphous metals it was 3% high on average, and its root-mean-square error in a change was 9%.", "g_per_cm3": 7.11}}